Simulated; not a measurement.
{"formula": "Ag4Br3Cl", "space_group": "Pmmn", "property": "band gap", "method": {"name": "HSE06, without phonons or spin–orbit coupling, but for the values that name the coupling", "program": "dft", "known_error": "In our tests on 80 compounds of Cu or Ag, HSE06 missed the measured gap by 0.35 eV on average, and was usually too narrow."}, "notes": ["Coordinates of k are in the reciprocal axes of the conventional cell."], "caution": "The crystal's structure or ground state is in some doubt; see the notes after the results.", "values": {"band_gap_eV": 2.42, "gap_type": "indirect", "valence_top_at": "zone-boundary point k = (0.5, 0.5, 0)", "conduction_bottom_at": "Γ", "least_direct_gap_eV": 2.64, "least_direct_gap_at": "Γ", "band_gap_with_spin_orbit_eV": 2.41}, "structure": {"origin_choice": 2, "cell": {"a": 5.851, "b": 9.039, "c": 8.182}, "sites": [["Ag", "2a", 0.25, 0.25, 0.1914], ["Ag", "2b", 0.25, 0.75, 0.1321], ["Ag", "4e", 0.25, 0.0053, 0.6704], ["Br", "2a", 0.25, 0.25, 0.8608], ["Br", "4e", 0.25, 0.5124, 0.3391], ["Cl", "2b", 0.25, 0.75, 0.8194]], "relaxed_in": "r²SCAN+rVV10", "starting_structure": "a calculated one from the Alexandria database"}, "ground_state": {"method": "r²SCAN+rVV10", "program": "dft", "energy_above_hull_meV_per_atom": 67, "band_gap_eV": 1.49, "magnetic_order": "none"}, "notes_on_the_results": {"notes": ["The gap with spin–orbit coupling is HSE06's, less the 0.01 eV that the coupling takes from the gap in r²SCAN on this structure.", "The remaining notes are on the crystal's structure and ground state.", "The crystal's relaxation moved far from the starting structure.", "The crystal's relaxation began in space group Pmn2_1 with 16 atoms in the primitive cell, and ended within 0.03 Å of the higher symmetry of space group Pmmn."]}, "run_times": {"this_property": ["HSE06 single point with band energies (16 atoms, 54 k-points, bands at 3 k-points): 39 s on 32 vCPUs (Intel Xeon).", "r²SCAN single point, 2 runs (16 atoms): 15 s (24 k-points) and 35 s (90 k-points) on 4 vCPUs (Intel Xeon).", "r²SCAN single point with band energies (16 atoms, 24 k-points, bands at 36 k-points): 11 s on 16 vCPUs (Intel Xeon).", "r²SCAN single point with band energies (16 atoms, 24 k-points, bands at 8 k-points): 19 s on 4 vCPUs (Intel Xeon).", "r²SCAN+SOC single point with band energies (16 atoms, 24 k-points, with a search for the band edges over many further k-points): 38 s on 16 vCPUs (Intel Xeon).", "Together these used 38 vCPU-minutes.", "Of these, the runs added for a study of the band edges with spin–orbit coupling (methods run: r²SCAN, r²SCAN+SOC) used 18 vCPU-minutes.", "A calculation may also rest on runs that weren't added for it."]}}